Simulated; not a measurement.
{"formula": "Cu3CdTi4O12", "space_group": "Im-3", "property": "the electronic and static permittivities, Born charges and optical vibrations at Γ", "method": {"name": "the dielectric response, starting from the crystal as relaxed in r²SCAN+D4", "program": "our DFT code", "run_in": "r²SCAN+D4, with HSE06's ε∞", "as_run": ["Our DFT code calculated the vibrations at Γ and the Born charges in r²SCAN+D4, from the forces and the Berry phases with atoms moved, for the relaxed crystal, in its magnetic order. Perturbation theory here doesn't take that functional with spin, so the electronic permittivity is HSE06's, on the same structure. In our tests HSE06's electronic permittivity was 5% below the measured one in MnO, and 7 to 25% below PBEsol+U's in four oxides."], "by_quantity": ["birefringence: HSE06, on the structure from r²SCAN+D4, of the electrons alone, at long wavelengths; in size", "electronic permittivity: HSE06, on the structure from r²SCAN+D4", "refractive index: HSE06, on the structure from r²SCAN+D4, of the electrons alone, at long wavelengths"], "in_general": "Perturbation theory gives the electronic permittivity and, except in most magnets, the Born charges. Where it can't take the ground state's functional, another stands in. Harmonic vibrations give the ions' part. Against measurements, r²SCAN's electronic permittivity was typically 5% off (HSE06's 2%), at worst 31% high or 66% low, and the top frequency 3%. Across 120 crystals, r²SCAN's static permittivity was typically 4% off below 20, and 21% above. Our DFT code gives the electrons' response and force constants. A repeat uses VASP. Our own scripts take slopes where runs give only forces or Berry phases, impose symmetry and sum rules, find the modes, and apply Gonze and Lee's formulas."}, "notes": ["Our DFT code calculated the vibrations at Γ and the Born charges in r²SCAN+D4, from the forces and the Berry phases with atoms moved, for the relaxed crystal, in its magnetic order. Perturbation theory here doesn't take that functional with spin, so the electronic permittivity is HSE06's, on the same structure. In our tests HSE06's electronic permittivity was 5% below the measured one in MnO, and 7 to 25% below PBEsol+U's in four oxides."], "values": {"electronic_permittivity": "6.0 (in HSE06, on the structure from r²SCAN+D4)", "static_permittivity": 172.8, "refractive_index": "2.449 (in HSE06, on the structure from r²SCAN+D4)", "birefringence": "0 (in HSE06, on the structure from r²SCAN+D4)", "lowest_optical_vibration_at_Γ_in_cm⁻¹": "65 (in r²SCAN+D4)", "highest_vibration_at_Γ_without_the_longitudinal_shift_in_cm⁻¹": "736 (in r²SCAN+D4)", "highest_vibration_at_Γ_with_the_longitudinal_shift_in_cm⁻¹": 784}, "structure": {"cell": {"a": 7.367}, "sites": [["Cu", "6b", 0, 0.5, 0.5], ["Cd", "2a", 0, 0, 0], ["Ti", "8c", 0.25, 0.25, 0.25], ["O", "24g", 0, 0.1783, 0.3047]], "relaxed_in": "r²SCAN+D4", "starting_structure": "a measured one from the Crystallography Open Database"}, "notes_on_the_results": {"notes": ["Electronic permittivity ε∞, with the ions held: 6.00. Well below the gap and above the vibrations, the mean gives a refractive index of 2.449.", "Born charges in e, as means over directions: Cu +1.96 (principal values +1.20, +2.24 and +2.43), Cd +2.69, Ti +6.91, O −3.02 (principal values −5.03, −2.36 and −1.66).", "Static permittivity, with the ions free and the cell held: 173. Of the 167 that the ions add to the mean, 84.9 comes from the vibration at 65 cm⁻¹ (kinetic energy 64% Cd, 14% O and 13% Cu), 47.0 from that at 117 cm⁻¹ (45% Ti, 34% Cu, 11% O and 10% Cd) and 14.2 from that at 150 cm⁻¹ (68% Cu and 26% Ti). The polar vibrations' mean frequency, weighted by what each adds and taken over inverse squares, is 83 cm⁻¹.", "Optical vibrations at Γ, without the longitudinal shift, run from 65 to 736 cm⁻¹, and number 57. The lowest one's kinetic energy is 64% Cd, 14% O and 13% Cu, and the highest one's 100% O. With the field that a long polar wave brings, the highest frequency in any direction is 784 cm⁻¹, and that vibration's kinetic energy is 71% O and 26% Ti.", "For comparison, the crystal was relaxed again and calculated wholly in PBEsol, with a U of 7 eV on Cu, without dispersion forces. Its volume there is 0.3% larger. That gives a mean electronic permittivity of 8.11 and a static one of 257, with the lowest vibration at 54 cm⁻¹."]}, "run_times": {"this_calculation": ["Our DFT code, r²SCAN+D4 finite-difference Γ-point phonons with their ground state, 2 runs (40 atoms, spin-polarised): 17 min (54 k-points) and 39 min (250 k-points) on 16 vCPUs.", "Our DFT code, r²SCAN+D4 single point with Berry-phase polarisation, 9 runs (40 atoms, 5×5×5 k-mesh, spin-polarised): 87 s to 8.5 min each on 16 vCPUs, summing to 52 min.", "Our DFT code, HSE06 single point (40 atoms, 3×3×3 k-mesh, spin-polarised): 75 s on 16 vCPUs (Intel Xeon).", "Our DFT code, HSE06 DFPT permittivity and Born charges with their ground state (40 atoms, 3×3×3 k-mesh, spin-polarised): 6.7 min on 32 vCPUs (AMD EPYC).", "Our DFT code, PBEsol+U single point, 2 runs (40 atoms, 3×3×3 k-mesh, spin-polarised): 21 to 22 s each on 4 vCPUs (Intel Xeon).", "Our DFT code, PBEsol+U single point (40 atoms, 5×5×5 k-mesh, spin-polarised): 8 s on 16 vCPUs (AMD EPYC).", "Our DFT code, PBEsol+U search for the lowest filling of the orbitals (40 atoms, 2×2×2 k-mesh, spin-polarised, light settings): 48 s on 4 vCPUs (Intel Xeon).", "Our DFT code, PBEsol+U relaxation (40 atoms, 3×3×3 k-mesh, spin-polarised, 5 steps): 11 s on 16 vCPUs (AMD EPYC).", "Our DFT code, PBEsol+U single point with band energies, 2 runs (40 atoms, 5×5×5 k-mesh, spin-polarised): 12 s (bands at 6 k-points) and 13 s (bands at 17 k-points) on 16 vCPUs.", "Our DFT code, PBEsol+U DFPT Γ-point phonons, permittivity and Born charges with their ground state (40 atoms, 54 k-points, 96-point k-mesh for the field's response in a reduced basis, spin-polarised): 17 min on 32 vCPUs (AMD EPYC).", "Together these used 42 vCPU-hours."]}}